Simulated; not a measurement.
{"formula": "NbV3Mo2", "space_group": "P4/mmm", "property": "electric field gradients and quadrupole couplings", "method": {"name": "r²SCAN", "program": "dft", "known_error": "In our tests on 74 crystals, 83 quadrupole couplings of various elements lay typically 10% from the measured ones, and within 25% four times in five, though small ones can be far off."}, "notes": ["The gradients are for atoms at rest. Vzz is the tensor's principal value of largest size. A coupling is the size of eQVzz/h, for the isotope's tabulated quadrupole moment Q (Stone, IAEA, INDC(NDS)-0833, 2021). A site's number counts its element's sites in the structure's order."], "caution": "Some of these results are doubtful; see the notes after them.", "structure": {"cell": {"a": 3.077, "c": 9.343}, "sites": [["Nb", "1a", 0, 0, 0], ["V", "1d", 0.5, 0.5, 0.5], ["V", "2h", 0.5, 0.5, 0.1785], ["Mo", "2g", 0, 0, 0.3351]], "relaxed_in": "r²SCAN", "starting_structure": "a calculated one from the Alexandria database"}, "values": {"sites": {"Nb": {"Vzz_1e21_V_per_m2": -3.24, "asymmetry": 0.0, "Vzz_axis": "along c", "isotope": "93Nb", "quadrupole_coupling_size_MHz": 25.1, "highest_NQR_line_MHz": 4.18}, "V1": {"Vzz_1e21_V_per_m2": -1.25, "asymmetry": 0.0, "isotope": "51V", "quadrupole_coupling_size_MHz": 1.57, "highest_NQR_line_MHz": 0.337}, "V2": {"Vzz_1e21_V_per_m2": 0.91, "asymmetry": 0.0, "isotope": "51V", "quadrupole_coupling_size_MHz": 1.15, "highest_NQR_line_MHz": 0.246}, "Mo": {"Vzz_1e21_V_per_m2": 0.52, "asymmetry": 0.0, "isotope": "95Mo", "quadrupole_coupling_size_MHz": 0.274, "highest_NQR_line_MHz": 0.082}}}, "ground_state": {"method": "r²SCAN", "program": "dft", "energy_above_hull_meV_per_atom": 46, "magnetic_order": "none"}, "notes_on_the_results": {"notes": ["By Löwdin's projections, Nb's d orbitals hold 4.50 electrons, and dxy + dx²−y² − (dxz + dyz)/2 − dz² is −0.01, with z along the axis of Vzz. These counts move charge from anions to cations, so they compare only between sites with like neighbours, and to about 0.03 electron. A positive imbalance makes Vzz more positive, but uneven p orbitals, which aren't counted, often outweigh it.", "At V1, V2 and Mo, a coarser mesh of k-points may change the gradient by up to a quarter, or by 0.04 × 10²¹ V/m² where it is small."]}, "run_times": {"this_property": ["r²SCAN single point with electric field gradients (6 atoms, 4,332 k-points): 9 s on 16 vCPUs (AMD EPYC).", "r²SCAN single point with electric field gradients (6 atoms, 2,250 k-points): 20 s on 4 vCPUs (AMD EPYC).", "r²SCAN single point (6 atoms, 972 k-points): 16 s on 4 vCPUs (Intel Xeon).", "Together these used 4.8 vCPU-minutes."]}}